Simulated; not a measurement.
{"formula": "RbNaNiAs2", "space_group": "Cmcm", "property": "electric field gradients and quadrupole couplings", "method": {"name": "r²SCAN", "program": "our DFT code", "known_error": "In our tests on 74 crystals, 83 quadrupole couplings of various elements lay typically 10% from the measured ones, and within 25% four times in five, though small ones can be far off."}, "notes": ["The gradients are for atoms at rest. Vzz is the tensor's principal value of largest size. A coupling is the size of eQVzz/h, for the isotope's tabulated quadrupole moment Q (Stone, IAEA, INDC(NDS)-0833, 2021).", "The gradient at Ni is less sure than the known error says. In our repeats of gradients over 0.3 × 10²¹ V/m² that passed our other checks, our DFT code's and VASP's sizes differed by over a quarter at 17 of 48 sites of Ni and 12 of 44 of Ir, against 4% of all others."], "caution": "The crystal's structure or ground state is in some doubt; see the notes after the results.", "structure": {"cell": {"a": 6.769, "b": 12.556, "c": 5.686}, "sites": [["Rb", "4c", 0, 0.3928, 0.25], ["Na", "4c", 0, 0.7982, 0.25], ["Ni", "4a", 0, 0, 0], ["As", "8g", 0.1785, 0.1126, 0.25]], "relaxed_in": "r²SCAN", "starting_structure": "a calculated one, made by putting other elements into a structure from the Materials Project or the Crystallography Open Database and relaxing it with the learned potential PET-OMat"}, "values": {"sites": {"Rb": {"Vzz_1e21_V_per_m2": -2.81, "asymmetry": 0.25, "isotope": "87Rb", "quadrupole_coupling_size_MHz": 9.08, "highest_NQR_line_MHz": 4.58}, "Na": {"Vzz_1e21_V_per_m2": 0.56, "asymmetry": 0.72, "isotope": "23Na", "quadrupole_coupling_size_MHz": 1.41, "highest_NQR_line_MHz": 0.764}, "Ni": {"Vzz_1e21_V_per_m2": -5.56, "asymmetry": 0.12, "isotope": "61Ni", "quadrupole_coupling_size_MHz": 21.8, "highest_NQR_line_MHz": 10.9}, "As": {"Vzz_1e21_V_per_m2": 18.4, "asymmetry": 0.15, "Vzz_axis": "at 73° to its shortest bond (to Ni)", "isotope": "75As", "quadrupole_coupling_size_MHz": 138, "highest_NQR_line_MHz": 69.5}}}, "ground_state": {"method": "r²SCAN", "program": "our DFT code", "energy_above_hull_meV_per_atom": 0, "magnetic_order": "none"}, "notes_on_the_results": {"notes": ["By Löwdin's projections, As's p orbital along the axis of Vzz holds 1.09 electrons, and the two across it 1.46 each on average. These counts move charge from anions to cations, so they compare only between sites with like neighbours, and to about 0.03 electron. In our tests such counts followed large changes of a gradient, but not always those of about 10%.", "The remaining notes are on the crystal's structure and ground state.", "In r²SCAN, a gap as narrow as this crystal's is often half the real one, or less."]}, "run_times": {"this_property": ["Our DFT code, r²SCAN single point with electric field gradients (10 atoms, 160 k-points): 30 s on 4 vCPUs (Intel Xeon).", "Our DFT code, r²SCAN single point (10 atoms, 160 k-points): 37 s on 4 vCPUs (Intel Xeon).", "Together these used 4.5 vCPU-minutes."]}}